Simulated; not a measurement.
{"formula": "SrSiN2", "space_group": "Cmce", "property": "band gap", "method": {"name": "HSE06, without phonons or spin–orbit coupling, but for the values that name the coupling", "program": "dft", "known_error": "In our tests on 150 semiconductors to which it gave 1 to 4 eV, HSE06 missed the measured gap by 0.3 eV on average, and was up to about 1 eV too narrow in ionic ones."}, "notes": ["Coordinates of k are in the reciprocal axes of the conventional cell.", "The remaining notes are on the crystal's structure and ground state.", "A measured crystal that otherwise matches it is reported with a distortion to a lower symmetry, which the calculated one lacks."], "values": {"band_gap_eV": 3.81, "gap_type": "indirect", "valence_top_at": "zone-boundary point k = (0, 1, 0)", "conduction_bottom_at": "Γ", "least_direct_gap_eV": 3.94, "least_direct_gap_at": "Γ", "band_gap_with_spin_orbit_eV": 3.81}, "structure": {"cell": {"a": 5.497, "b": 11.045, "c": 7.234}, "sites": [["Sr", "8f", 0, 0.1694, 0.0677], ["Si", "8f", 0, 0.0549, 0.6412], ["N", "8e", 0.25, 0.387, 0.25], ["N", "8f", 0, 0.102, 0.4071]], "relaxed_in": "r²SCAN", "starting_structure": "a calculated one from the Open Quantum Materials Database"}, "measured": ["The measured optical gap is about 4.2 eV, at an unstated temperature, for the crystal whose published structure has space group P2_1/c (Duan et al., Chemistry of Materials, 2008).", "A measured optical gap includes the effect of vibrations, which usually narrow it, by as much as 1 eV in the widest gaps. The exciton's binding lowers it too, and only some calculations include that. It can lie above a calculated one where the gap is indirect or forbidden, or where it is read from a Tauc plot, which depends on the kind of transition that is assumed."], "ground_state": {"method": "r²SCAN", "program": "dft", "energy_above_hull_meV_per_atom": 0, "band_gap_eV": 3.15, "magnetic_order": "none"}, "notes_on_the_results": {"notes": ["Spin–orbit coupling doesn't change the gap in r²SCAN on this structure, and so is taken not to change HSE06's."]}, "run_times": {"this_property": ["HSE06 single point with band energies (16 atoms, 32 k-points, bands at 1 k-point): 30 s on 16 vCPUs (Intel Xeon).", "r²SCAN+SOC single point with band energies (16 atoms, 48 k-points, with a search for the band edges over many further k-points): 23 s on 16 vCPUs (Intel Xeon).", "Together these used 14 vCPU-minutes.", "Of these, the runs added for a study of the band edges with spin–orbit coupling (methods run: r²SCAN+SOC) used 6.1 vCPU-minutes.", "A calculation may also rest on runs that weren't added for it."]}}